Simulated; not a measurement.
{"formula": "ErAl3C3", "space_group": "P6_3/mmc", "property": "effective masses", "method": {"name": "r²SCAN without spin–orbit coupling or phonons, as the bare bands' conductivity masses, averaged over each edge's carriers at 300 K", "program": "Our DFT code and BoltzTraP2 26.3.1"}, "notes": ["A carrier's mass is the harmonic mean over directions.", "The distance to the next band is the least at one k-point, among the states within 0.1 eV of the edge.", "Real 4f levels, which are left out, can lie within the gap, and then take the place of a band edge.", "The remaining notes are on the crystal's structure and ground state.", "Er is calculated as trivalent, with its 4f electrons held in the core, so their moment and levels are left out. Its PAW file is pslibrary's, regenerated with an added f projector that was set by agreement with VASP."], "caution": "Some of these results are doubtful; see the notes after them.", "structure": {"cell": {"a": 3.405, "c": 17.172}, "sites": [["Er", "2a", 0, 0, 0], ["Al", "2c", "1/3", "2/3", 0.25], ["Al", "4f", "1/3", "2/3", 0.6333], ["C", "2d", "1/3", "2/3", 0.75], ["C", "4f", "1/3", "2/3", 0.092]], "relaxed_in": "r²SCAN", "starting_structure": "a calculated one from the Materials Project"}, "values": {"electron_mass_mₑ": 0.32, "electron_masses_by_direction_mₑ": {"in the ab plane": 0.26, "along c": 0.6}, "electron_density_of_states_mass_mₑ": 0.84, "effective_density_of_conduction_states_at_300_K_per_cm3": 1.9e+19, "conduction_bottom_at": "M", "distance_to_the_next_conduction_band_eV": 0.17, "hole_mass_mₑ": 0.36, "hole_masses_by_direction_mₑ": {"in the ab plane": 1.1, "along c": 0.16}, "hole_density_of_states_mass_mₑ": 0.54, "effective_density_of_valence_states_at_300_K_per_cm3": 9.8e+18, "valence_top_at": "Γ", "distance_to_the_next_valence_band_eV": 0.2}, "ground_state": {"method": "r²SCAN", "program": "our DFT code", "energy_above_hull_meV_per_atom": 0, "magnetic_order_without_4f_moments": "none"}, "notes_on_the_results": {"notes": ["The gap of these bands, 0.25 eV, is well under HSE06's, 0.62, so a light band's mass is probably too light.", "The remaining notes are on the crystal's structure and ground state.", "In r²SCAN, a gap as narrow as this crystal's is often half the real one, or less."], "on_the_method": {"known_error": "These bands' gap is far from HSE06's, which our tests don't cover, and a light band's mass can then be off by a factor of two or more."}}, "run_times": {"this_property": ["Our DFT code, r²SCAN single point with band energies (14 atoms, 162 k-points, bands at 38 k-points): 8 s on 4 vCPUs (AMD EPYC).", "Our DFT code, r²SCAN single point with band energies, 5 runs (14 atoms, 162 k-points): from 6 s (bands at 96 k-points) to 9 s (bands at 320 k-points) on 16 vCPUs (AMD EPYC), summing to 37 s.", "BoltzTraP2, band interpolation and Boltzmann transport (14 atoms, 7 bands, 366 irreducible k-points): 31 s on 4 vCPUs (Intel Xeon).", "Together these used 12 vCPU-minutes."]}}